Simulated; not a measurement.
{"series": "Ions by the loss of O from TiOClₙ, in the gas", "what_changes": "the number of Cl ligands, n", "about": "These values are gathered from the members' own records, and the series may have further members that aren't given here. A pair of members is compared in the methods that have both. The methods disagree on it if two put it in opposite orders, each by more than any stated margin, and it's otherwise too close to tell if one is within that margin. Signs are counted likewise. A percentage is null where the mean size is within the margin. Agreement between methods doesn't show that they're right.", "quantities": [{"quantity": "the threshold at 0 K of dissociative attachment, with the electron on what is lost, in eV", "methods_and_checks": ["A threshold is the least energy that an electron has to bring for the parts at rest, with no barrier or resonance calculated, and a negative one means that the step gives out energy. Single points in PySCF, in a triple-zeta basis with diffuse functions (quadruple zeta for CCSD(T)), on ωB97X-D3(BJ) structures, with a shared spin–orbit shift and, unless the value is vertical, zero-point energy. A member may never have been made. Each ion has the lowest form that any start reached. Other isomers weren't searched for, and may lie lower. Thresholds of attachment aren't checked against measurements."], "members": [{"member": "e⁻ + TiO → Ti + O⁻", "note": "The methods disagree on the spin of Ti: the quintet is lower in r²SCAN-D4, by up to 0.37 eV. The relaxed Ti is taken as the triplet in every method. ωB97M-V is 0.39 eV from CCSD(T) for this value, so the main value is unsure. Its own record has more doubts.", "ωB97M-V": 5.03, "PBE0-D3(BJ)": 5.55, "r²SCAN-D4": 6.17, "B2GP-PLYP-D3(BJ)": 5.48, "CCSD(T)": 5.43}, {"member": "e⁻ + TiOCl → TiCl + O⁻", "note": "ωB97M-V is 0.42 eV from CCSD(T) for this value, so the main value is unsure. CCSD(T) is unsure, since its triples move it by 0.64 eV for this value.", "ωB97M-V": 5.4, "PBE0-D3(BJ)": 5.37, "r²SCAN-D4": 5.57, "B2GP-PLYP-D3(BJ)": 5.78, "CCSD(T)": 5.83}, {"member": "e⁻ + TiOCl2 → TiCl2 + O⁻", "note": "ωB97M-V is 0.65 eV from CCSD(T) for this value, so the main value is unsure. CCSD(T) is unsure, since its triples move it by 0.93 eV for this value.", "ωB97M-V": 4.8, "PBE0-D3(BJ)": 4.95, "r²SCAN-D4": 5.36, "B2GP-PLYP-D3(BJ)": 5.46, "CCSD(T)": 5.45}], "agreement": {"margin": 0.05, "all methods": {"on_each_member's_sign": {"agree": 3, "disagree": 0}, "on_each_pair's_order": {"agree": 1, "disagree": 1, "too_close_to_tell": 1}}, "PBE0-D3(BJ) against ωB97M-V": {"on_each_member's_sign": {"agree": 3, "disagree": 0}, "on_each_pair's_order": {"agree": 2, "disagree": 1}, "mean_difference": 0.213, "mean_absolute_difference_as_percent_of_the_mean_size": 4.6, "mean_absolute_difference_in_changes_between_members_as_percent_of_their_mean_size": 91.7}, "r²SCAN-D4 against ωB97M-V": {"on_each_member's_sign": {"agree": 3, "disagree": 0}, "on_each_pair's_order": {"agree": 2, "disagree": 1}, "mean_difference": 0.623, "mean_absolute_difference_as_percent_of_the_mean_size": 12.3, "mean_absolute_difference_in_changes_between_members_as_percent_of_their_mean_size": 161.7}, "B2GP-PLYP-D3(BJ) against ωB97M-V": {"on_each_member's_sign": {"agree": 3, "disagree": 0}, "on_each_pair's_order": {"agree": 2, "disagree": 0, "too_close_to_tell": 1}, "mean_difference": 0.497, "mean_absolute_difference_as_percent_of_the_mean_size": 9.8, "mean_absolute_difference_in_changes_between_members_as_percent_of_their_mean_size": 46.7}, "CCSD(T) against ωB97M-V": {"on_each_member's_sign": {"agree": 3, "disagree": 0}, "on_each_pair's_order": {"agree": 2, "disagree": 0, "too_close_to_tell": 1}, "mean_difference": 0.493, "mean_absolute_difference_as_percent_of_the_mean_size": 9.7, "mean_absolute_difference_in_changes_between_members_as_percent_of_their_mean_size": 41.7}}}, {"quantity": "the threshold at 0 K of dissociative ionisation, in eV", "methods_and_checks": ["A threshold is the least energy that an electron has to bring for the parts at rest, with no barrier or resonance calculated, and a negative one means that the step gives out energy. Single points in PySCF, in a triple-zeta basis with diffuse functions (quadruple zeta for CCSD(T)), on ωB97X-D3(BJ) structures, with a shared spin–orbit shift and, unless the value is vertical, zero-point energy. A member may never have been made. Each ion has the lowest form that any start reached. Other isomers weren't searched for, and may lie lower. The check that follows covers only the members that are marked as within it. On 16 measured thresholds of dissociative ionisation (of halomethanes, three hydrides and three carbonyls), ωB97M-V is off by a mean of 0.25 eV (2.1%), which passes the limit of 3% that was set beforehand, as do its trends."], "members": [{"member": "e⁻ + TiO → Ti⁺ + O + 2 e⁻", "note": "ωB97M-V is 0.80 eV from CCSD(T) for this value, so the main value is unsure. CCSD(T) is unsure, since its triples move it by 0.90 eV for this value.", "ωB97M-V": 13.1, "PBE0-D3(BJ)": 13.34, "r²SCAN-D4": 13.77, "B2GP-PLYP-D3(BJ)": 13.67, "CCSD(T)": 13.9}, {"member": "e⁻ + TiOCl → TiCl⁺ + O + 2 e⁻", "note": "ωB97M-V is 0.44 eV from CCSD(T) for this value, so the main value is unsure. CCSD(T) is unsure, since its triples move it by 0.80 eV for this value.", "ωB97M-V": 13.79, "PBE0-D3(BJ)": 13.8, "r²SCAN-D4": 14.24, "B2GP-PLYP-D3(BJ)": 14.12, "CCSD(T)": 14.22}], "agreement": {"margin": 0.05, "all methods": {"on_each_member's_sign": {"agree": 2, "disagree": 0}, "on_each_pair's_order": {"agree": 1, "disagree": 0}}, "PBE0-D3(BJ) against ωB97M-V": {"on_each_member's_sign": {"agree": 2, "disagree": 0}, "on_each_pair's_order": {"agree": 1, "disagree": 0}, "mean_difference": 0.125, "mean_absolute_difference_as_percent_of_the_mean_size": 0.9, "mean_absolute_difference_in_changes_between_members_as_percent_of_their_mean_size": 33.3}, "r²SCAN-D4 against ωB97M-V": {"on_each_member's_sign": {"agree": 2, "disagree": 0}, "on_each_pair's_order": {"agree": 1, "disagree": 0}, "mean_difference": 0.56, "mean_absolute_difference_as_percent_of_the_mean_size": 4.2, "mean_absolute_difference_in_changes_between_members_as_percent_of_their_mean_size": 31.9}, "B2GP-PLYP-D3(BJ) against ωB97M-V": {"on_each_member's_sign": {"agree": 2, "disagree": 0}, "on_each_pair's_order": {"agree": 1, "disagree": 0}, "mean_difference": 0.45, "mean_absolute_difference_as_percent_of_the_mean_size": 3.3, "mean_absolute_difference_in_changes_between_members_as_percent_of_their_mean_size": 34.8}, "CCSD(T) against ωB97M-V": {"on_each_member's_sign": {"agree": 2, "disagree": 0}, "on_each_pair's_order": {"agree": 1, "disagree": 0}, "mean_difference": 0.615, "mean_absolute_difference_as_percent_of_the_mean_size": 4.6, "mean_absolute_difference_in_changes_between_members_as_percent_of_their_mean_size": 53.6}}}, {"quantity": "the threshold at 0 K of dissociative attachment, with the electron on what remains, in eV", "methods_and_checks": ["A threshold is the least energy that an electron has to bring for the parts at rest, with no barrier or resonance calculated, and a negative one means that the step gives out energy. Single points in PySCF, in a triple-zeta basis with diffuse functions (quadruple zeta for CCSD(T)), on ωB97X-D3(BJ) structures, with a shared spin–orbit shift and, unless the value is vertical, zero-point energy. A member may never have been made. Each ion has the lowest form that any start reached. Other isomers weren't searched for, and may lie lower. Thresholds of attachment aren't checked against measurements."], "members": [{"member": "e⁻ + TiO → Ti⁻ + O", "note": "ωB97M-V is 0.47 eV from CCSD(T) for this value, so the main value is unsure. CCSD(T) is unsure, since its triples move it by 0.63 eV for this value.", "ωB97M-V": 6.45, "PBE0-D3(BJ)": 6.53, "r²SCAN-D4": 6.83, "B2GP-PLYP-D3(BJ)": 6.97, "CCSD(T)": 6.92}, {"member": "e⁻ + TiOCl → TiCl⁻ + O", "note": "CCSD(T) is unsure, since its triples move it by 0.70 eV for this value.", "ωB97M-V": 5.71, "PBE0-D3(BJ)": 5.76, "r²SCAN-D4": 6.18, "B2GP-PLYP-D3(BJ)": 6.03, "CCSD(T)": 5.93}], "agreement": {"margin": 0.05, "all methods": {"on_each_member's_sign": {"agree": 2, "disagree": 0}, "on_each_pair's_order": {"agree": 1, "disagree": 0}}, "PBE0-D3(BJ) against ωB97M-V": {"on_each_member's_sign": {"agree": 2, "disagree": 0}, "on_each_pair's_order": {"agree": 1, "disagree": 0}, "mean_difference": 0.065, "mean_absolute_difference_as_percent_of_the_mean_size": 1.1, "mean_absolute_difference_in_changes_between_members_as_percent_of_their_mean_size": 4.1}, "r²SCAN-D4 against ωB97M-V": {"on_each_member's_sign": {"agree": 2, "disagree": 0}, "on_each_pair's_order": {"agree": 1, "disagree": 0}, "mean_difference": 0.425, "mean_absolute_difference_as_percent_of_the_mean_size": 7.0, "mean_absolute_difference_in_changes_between_members_as_percent_of_their_mean_size": 12.2}, "B2GP-PLYP-D3(BJ) against ωB97M-V": {"on_each_member's_sign": {"agree": 2, "disagree": 0}, "on_each_pair's_order": {"agree": 1, "disagree": 0}, "mean_difference": 0.42, "mean_absolute_difference_as_percent_of_the_mean_size": 6.9, "mean_absolute_difference_in_changes_between_members_as_percent_of_their_mean_size": 27.0}, "CCSD(T) against ωB97M-V": {"on_each_member's_sign": {"agree": 2, "disagree": 0}, "on_each_pair's_order": {"agree": 1, "disagree": 0}, "mean_difference": 0.345, "mean_absolute_difference_as_percent_of_the_mean_size": 5.7, "mean_absolute_difference_in_changes_between_members_as_percent_of_their_mean_size": 33.8}}}]}